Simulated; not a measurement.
{"formula": "C4H8AsOPS2", "space_group": "P-1", "property": "Bader charges", "method": {"name": "r²SCAN+rVV10, with Bader's analysis of the density", "program": "our DFT code", "known_error": "In our tests on over 100 crystals, our DFT code's and VASP's mean charges of an element differed by 0.01 e in the median, and by about 0.3 e at most, in perchlorates, where our DFT code's match a calculation with all the electrons."}, "notes": ["Sites are numbered by element in the order of the structure's list, and are given only where an element's atoms differ by 0.05 e or more.", "A Bader charge is not an oxidation state: in a salt it's usually smaller, and in an alloy it also counts how the atoms share the space.", "Our own script averages the atoms' charges, and gives any maximum of the density on a bond between two like atoms of a non-metal or metalloid to those atoms.", "The remaining notes are on the crystal's structure and ground state.", "In a crystal of molecules, the gap in r²SCAN+rVV10 was typically 35 to 45% narrower than by G₀W₀ in our tests."], "values": {"mean_charges_e": {"C": -0.37, "H": 0.07, "As": 0.68, "P": 2.44, "O": -1.5, "S": -0.35}, "charges_of_unlike_sites_e": {"C1": -0.63, "C2": -0.66, "C3": -0.09, "C4": -0.1, "H1": 0.06, "H2": 0.07, "H3": 0.07, "H4": 0.06, "H5": 0.09, "H6": 0.05, "H7": 0.04, "H8": 0.12}, "mean_basin_volumes_Å3": {"C": 9.8, "H": 6.0, "As": 22.1, "P": 7.8, "O": 17.2, "S": 28.2}}, "structure": {"cell": {"a": 6.475, "b": 6.742, "c": 10.326, "alpha": 72.2, "beta": 78.77, "gamma": 63.04}, "sites": [["C", "2i", 0.024, 0.3492, 0.3647], ["C", "2i", 0.1772, 0.2112, 0.8421], ["C", "2i", 0.1843, 0.6707, 0.5453], ["C", "2i", 0.4255, 0.1296, 0.7814], ["H", "2i", 0.0907, 0.4477, 0.3977], ["H", "2i", 0.0755, 0.1581, 0.798], ["H", "2i", 0.1316, 0.7822, 0.4443], ["H", "2i", 0.1662, 0.1787, 0.3685], ["H", "2i", 0.1726, 0.1404, 0.9526], ["H", "2i", 0.317, 0.5047, 0.5311], ["H", "2i", 0.4342, 0.168, 0.6703], ["H", "2i", 0.5203, 0.9443, 0.8213], ["As", "2i", 0.3324, 0.6084, 0.8378], ["P", "2i", 0.0294, 0.5209, 0.8154], ["O", "2i", 0.1907, 0.3947, 0.0971], ["S", "2i", 0.3161, 0.8048, 0.6135], ["S", "2i", 0.407, 0.7516, 0.1667]], "relaxed_in": "r²SCAN+rVV10", "starting_structure": "a measured one from the Crystallography Open Database"}, "ground_state": {"method": "r²SCAN+rVV10", "program": "our DFT code", "energy_above_hull_meV_per_atom": 98, "magnetic_order": "none"}, "run_times": {"this_property": ["Our DFT code, r²SCAN+rVV10 single point with Bader charges (34 atoms, 120 k-points): 39 s on 16 vCPUs (Intel Xeon)."]}}